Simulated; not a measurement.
{"formula": "La2InGa2", "space_group": "Cmmm", "property": "plasma frequency and Fermi velocity", "method": {"name": "r²SCAN", "program": "The DFT code and BoltzTraP2 26.3.1", "known_error": "In our tests on 28 metals, its plasma frequencies missed the measured ones by 13% in the median and were mostly too high, most of all in the magnets Fe and FeSn, at 1.7 and 2.6 times the measured."}, "notes": ["BoltzTraP2 interpolated the bands from 285 irreducible k-points. The sums over the Fermi surface are at 300 K, without spin–orbit coupling. The plasma frequency is Drude's, unscreened. All electrons are taken to have one mean free path λ, which isn't calculated. Correlations that make electrons heavier are left out."], "structure": {"cell": {"a": 4.213, "b": 13.971, "c": 4.507}, "sites": [["La", "4i", 0, 0.1293, 0], ["In", "2c", 0.5, 0, 0.5], ["Ga", "4j", 0, 0.2985, 0.5]], "relaxed_in": "r²SCAN", "starting_structure": "a calculated one from the Alexandria database"}, "values": {"plasma_frequency_eV": 2.97, "rms_fermi_velocity_1e5_m_per_s": 4.14, "resistivity_times_mean_free_path_1e-16_ohm_m2": 24.6, "lowest_plasma_frequency_eV": 2.43, "highest_plasma_frequency_eV": 3.69, "resistivity_times_mean_free_path_along_best_axis_1e-16_ohm_m2": 16.6, "resistivity_times_mean_free_path_along_worst_axis_1e-16_ohm_m2": 33.2}, "ground_state": {"method": "r²SCAN", "program": "dft", "energy_above_hull_meV_per_atom": 23, "magnetic_order": "none"}, "notes_on_the_results": {"notes": ["The plasma frequency is 3.69 eV along a, 2.63 along b and 2.43 along c, with a root mean square of 2.97. On their own k-mesh, these sums have 0.52 states per eV and atom at the Fermi level.", "The resistivity times λ is 16.6 × 10⁻¹⁶ Ω m² along a, 31.7 along b and 33.2 along c, with a harmonic mean of 24.6."]}, "run_times": {"this_property": ["r²SCAN single point with band energies, 2 runs (5 atoms, 400 k-points): 17 s (bands at 116 k-points) and 17 s (bands at 285 k-points) on 4 vCPUs (AMD EPYC).", "r²SCAN single point with band energies (5 atoms, 400 k-points, bands at 320 k-points): 9 s on 16 vCPUs (AMD EPYC).", "BoltzTraP2, band interpolation and Boltzmann transport, 2 runs (5 atoms, 4 bands): 2 s (116 irreducible k-points) and 3 s (285 irreducible k-points) on 4 vCPUs (AMD EPYC).", "Together these used 5.0 vCPU-minutes."]}}